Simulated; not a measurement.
{"formula": "SrNiO3", "space_group": "P6_3mc", "property": "core-level shift in X-ray photoemission", "of": {"line": "Sr 3d", "reference": "strontium, in space group 225"}, "method": {"name": "r²SCAN without a U or spin–orbit coupling, with a core electron taken out of one atom in a supercell of 60 atoms, and the valence electrons relaxed (ΔSCF). Our own script subtracts the reference crystal's result", "program": "VASP 6.6.1, with our DFT code and pydefect 0.10.1 for a charged supercell's images", "known_error": "In our tests on 16 lines of oxides with a gap, 11 shifts were 0.4 to 1.5 eV above the measured ones, by 1.1 on average, and the others, which were Ti's and those of the narrow-gap Bi₂O₂Se, were up to 0.8 below them."}, "notes": ["The hole leaves the supercell charged. The screening part includes a correction of +0.42 eV for its periodic images, with the electrons' permittivity of 4.5 to 8.0 that our DFT code gives in r²SCAN.", "Counted from the valence band's top, as the known error's measurements of such crystals are too, a shift tells as much of that top as of the atom's charge. Counted from the Fermi level, as most spectra are, the line would lie higher by up to that top's real distance from the conduction band. The top is r²SCAN's, whose error differs between kinds of state, so a small shift between two crystals with unlike tops may be the functional's.", "A positive shift is a higher binding energy than the reference's. The initial-state part is from the level's depth in the ground state, and the screening part is positive where the hole is screened less well than in the reference. Satellites, vibrations and surfaces are left out.", "The level's depth is from the crystal's own cell, and the screening part from two runs of the supercell with the same settings, with the hole and without. There the hole's atom is a species of its own, and the others may have softer PAW files.", "The reference was calculated at its measured structure.", "The remaining notes are on the crystal's structure and ground state.", "In a compound of low-spin Fe, Co or Ni without moments, the gap in r²SCAN+U can be too wide as well as too narrow."], "caution": "The crystal's structure or ground state is in some doubt; see the notes after the results.", "structure": {"cell": {"a": 5.386, "c": 4.765}, "sites": [["Sr", "2b", "1/3", "2/3", 0], ["Ni", "2a", 0, 0, 0.1888], ["O", "6c", 0.1532, 0.8468, 0.4371]], "relaxed_in": "r²SCAN+U (U = 2.4 eV on Ni)", "starting_structure": "a calculated one from the Alexandria database"}, "values": {"binding_energy_from_the_valence_band_top_eV": 131.62, "binding_energy_shift_eV": -2.58, "initial_state_part_eV": -4.18, "screening_part_eV": 1.6, "counted_from": "the valence band's top", "reference_counted_from": "the Fermi level"}, "ground_state": {"method": "r²SCAN+U", "program": "our DFT code", "energy_above_hull_meV_per_atom": 16, "magnetic_order": "none"}, "notes_on_the_results": {"notes": ["The remaining notes are on the crystal's structure and ground state.", "The crystal lies 16 meV per atom above another structure of this formula, one from our own calculations in space group Pnma."]}, "run_times": {"this_property": ["Our DFT code, r²SCAN DFPT permittivity and Born charges with their ground state (10 atoms, 6×6×6 k-mesh, further k-points of its own for the field's response): 13 s on 16 vCPUs (AMD EPYC).", "pydefect, image-charge correction: 1 s on 4 vCPUs (Intel Xeon).", "Its runs, timed or not, include those on its reference."]}}